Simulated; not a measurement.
{"property": "capture of carriers at a defect's level", "host": "silicon", "formula": "Si", "space_group": "Fd-3m", "defect": "Pt on a site of Si next to Se on a site of Si", "symbol": "Pt_Si–Se_Si", "level": "(+1/0)", "series": ["Capture at the levels of Pt_Si–Se_Si in silicon", "Capture at the (+1/0) level of Pt_Si in silicon, alone and with a neighbouring defect", "Capture at the (+1/0) level of Se_Si in silicon, alone and with a neighbouring defect"], "method": "Every value is calculated by DFT, and not measured, in our plane-wave PAW DFT code. Each is under its method's name: the screened hybrid HSE06; DD-r²SCAN, which is r²SCAN with a share of 1/ε∞ = 0.089 of unscreened exact exchange; the middle-range hybrid HISS; or plain r²SCAN, whose gap is too narrow. The cell has 216 sites, on r²SCAN's lattice, with a shifted 2×2×2 k-mesh and smooth cutoffs centred on 330 eV (HSE06 and HISS) and 570 eV (DD-r²SCAN and r²SCAN). Each charge's start came from a search of many sites, shapes and spins in r²SCAN and HSE06, on an earlier build. HSE06 relaxed those starts. To find two states that a downhill path joins, one charge's structure is then given the other charge and relaxed. Each method relaxed both states at those spins, and followed each along the line through the minima, with closed shells kept unpolarised. Lower electronic states were searched for at both minima's structures, and not at the other points. The points take a looser SCF tolerance than the default, which moved a test's energy by under 0.2 meV. Where the carrier leaves its orbital on the defect, the difference of the two curves is extended as a straight line. Levels have Kumagai and Oba's correction (Phys. Rev. B 89, 195205), and count from that method's own band edges. Cross-sections follow Alkauskas, Yan and Van de Walle (Phys. Rev. B 90, 075202), on each method's anharmonic curves. All take HSE06's electron–phonon coupling with the bands within 26 meV of the edge, uncorrected for the cell's charge, and a point charge's Sommerfeld factor at HSE06's harmonic mean mass. That analysis is by our own code. There is no spin–orbit coupling, dispersion term, vibrational entropy or narrowing of the gap by vibrations.", "lab_check": {"result": "This kind missed most of the marks that were set before it was compared with measurements. Only its levels passed. The figures are HSE06's, mostly for Si, Ge and GaN, and no gate oxide or silicon nitride was checked.", "levels": "Passed in HSE06 and DD-r²SCAN, and missed in the other two. 55 of 57 were found, and missed by 0.13 eV on average (10% of the gap), and by up to 0.67. DD-r²SCAN's missed by 0.13, HISS's by 0.18 and r²SCAN's by 0.28. Differences within a host missed by 0.14 eV, which is 90% of their mean size, though those over 0.2 eV had the right sign in 93% of pairs. The only three in oxides (Ga₂O₃ and ZnO) were all about 0.4 eV too shallow (34 to 71% of their depth). HSE06's gaps of GaN and AlN are 8% too narrow, and the other hybrids' 5 to 16% too wide. Oxides' gaps may be further off.", "relaxation_energies": "Missed. 20 were too large by 0.17 eV on average (53% of the measured mean), as an offset and not a factor, and the other hybrids' were larger still. In GaN about 0.07 eV of that comes from how the measured ones are defined. Changes within a host were good to 28%, and those over 0.1 eV had the right sign in 96% of pairs. Ten phonon energies were 37% too low, largely as they leave out the ions beyond the cell.", "light": "Missed. All 16 energies were too low, by 0.45 eV on average (17%; DD-r²SCAN's missed by 12% and HISS's by 11%) and by up to 1.3 in ZnO, though changes over 0.2 eV within a host all had the right sign. Ten widths in GaN were within 11% on average, but their order was unreliable.", "cross_sections": "Missed badly. 30 of 44 got a value. The 16 that release under three times their relaxation energy were off by a median factor of 10, and by up to 10⁵. The other 14 were off by a median factor of about 6,000, and by up to 10¹⁰ or more, nearly all too low, as were all 7 at attractive centres.", "barriers": "Missed. The cross-sections' own had a value for only 11, which missed by 0.02 eV on average, or as much as their size. Of the 16 classical barriers on the curves, 8 were under 0.1 eV, and the rest were 0.12 to 2.3 eV. So a high barrier or a small cross-section here doesn't show that the real capture is slow."}, "known_error": "A random sample, of 69 levels of 25 defects, was repeated in HSE06 in a cell about twice as large, at one k-point. In gaps over 2 eV the levels moved by 0.3% of the gap on average, the relaxation energies by 1.5% of their mean and the barriers by 5% of theirs. In narrower gaps those were 1.3%, 7% and 27%, the last mostly in a few cases. Cross-sections typically moved under twofold, but at worst by over 10⁵ (in Ge). By the later, fuller set of those repeats, about one in nine distances between the minima, and one in seven Huang–Rhys factors, moved by 10% or more. Searching 26 crossings in all coordinates changed their barriers by about 20% of their mean, and lowered 5 by over 0.1 eV. In a small cell, VASP's HSE06 repeated 172 sums of the two relaxation energies to 0.3% of their mean in the wider gaps, and to 0.5% in the narrower. In one more it ended in another electronic state, and was 55% higher. A barrier that rests on an extended curve is rough. Searching 61 defects again, with three times the random moves, found a lower state at 7 of their 183 stable charges (4%).", "definitions": "Q is the mass-weighted distance along the straight line from the higher charge's minimum (x = 0) to the lower's (x = 1). A charge's relaxation energy is its energy at the other's structure above its own minimum. Its phonon energy is from the cell's curvature along Q about that minimum, and its Huang–Rhys factor counts the phonons in its relaxation. A barrier on the curves is the least classical energy at which the two states meet, with the carrier at its band's edge. Tunnelling or a crossing off the line can make a real activation energy far lower, and a repulsive centre's field adds to it. Marcus's is (released − λ)²/4λ, for the mean relaxation energy λ, where the two are within twofold. A capture is inverted if it releases more than the final charge's relaxation energy. Light's energies are vertical ones, between the level and that band's edge. They're given where they lie in the gap and both charges keep the carrier on the defect, and don't show that it glows. A width is at half height, for a Gaussian. It takes one vibration along the line for all those in the cell, and so is narrower than they would give wherever soft and stiff ones both take part. A cross-section is for direct capture by many phonons alone, into one final structure, and is the coefficient over √(3kT/m), with the density-of-states mass. It leaves out capture through excited or hydrogen-like states, other vibrations, Auger capture and light, so a real one can be far larger. The carrier is taken to be in its band, though many oxides trap holes by themselves. A host's atom between the sites, with an empty site beside it, has sometimes just swung aside by about 1 Å, with its bonds whole. A small v is a vacancy.", "notes_with_values_in_HSE06_unless_they_name_another_method": ["Some of these results are doubtful; see the notes after them."], "band_gap_eV": {"HSE06": 1.14, "DD-r²SCAN": 1.15, "HISS": 1.42, "r²SCAN": 0.77}, "level_above_valence_band_eV": {"HSE06": 0.71, "DD-r²SCAN": 0.67, "HISS": 0.86, "r²SCAN": 0.5}, "distance_between_the_minima_u½Å": {"HSE06": 1.58, "DD-r²SCAN": 1.56, "HISS": 1.6, "r²SCAN": 1.49}, "longest_move_of_an_atom_Å": {"HSE06": 0.09, "DD-r²SCAN": 0.09, "HISS": 0.1, "r²SCAN": 0.09}, "states": [{"charge": 1, "net_spin_μB": 1, "structure_in_HSE06": "One Se lies on a 4-fold site of Si, with 3 Si at 2.43 Å and 1 Pt at 2.52 Å. One Pt lies on a 4-fold site of Si, with 3 Si at 2.32 to 2.33 Å and 1 Se at 2.52 Å. Those two atoms are 2.52 Å apart.", "relaxation_energy_eV": {"HSE06": 0.13, "DD-r²SCAN": 0.13, "HISS": 0.15, "r²SCAN": 0.09}, "phonon_energy_meV": {"HSE06": 21, "DD-r²SCAN": 21, "HISS": 22, "r²SCAN": 21}, "Huang_Rhys_factor": {"HSE06": 6.2, "DD-r²SCAN": 6.0, "HISS": 6.7, "r²SCAN": 4.2}}, {"charge": 0, "net_spin_μB": 2, "structure_in_HSE06": "One Se lies on a 4-fold site of Si, with 3 Si at 2.42 Å and 1 Pt at 2.50 Å. One Pt lies on a 4-fold site of Si, with 3 Si at 2.31 Å and 1 Se at 2.50 Å. Those two atoms are 2.50 Å apart.", "relaxation_energy_eV": {"HSE06": 0.12, "DD-r²SCAN": 0.12, "HISS": 0.14, "r²SCAN": 0.1}, "phonon_energy_meV": {"HSE06": 20, "DD-r²SCAN": 20, "HISS": 21, "r²SCAN": 20}, "Huang_Rhys_factor": {"HSE06": 6.0, "DD-r²SCAN": 5.9, "HISS": 6.5, "r²SCAN": 4.9}}], "electron_capture": {"reaction": "Pt_Si–Se_Si(+1) + e⁻ → Pt_Si–Se_Si(0)", "centre": "attractive", "energy_released_eV": {"HSE06": 0.43, "DD-r²SCAN": 0.47, "HISS": 0.56, "r²SCAN": 0.27}, "barrier_rests_on_an_extended_curve_in": "HSE06, DD-r²SCAN, HISS and r²SCAN", "barrier_on_the_curves_eV": {"HSE06": 0.21, "DD-r²SCAN": 0.29, "HISS": 0.46, "r²SCAN": 0.12}, "Marcus's_barrier_eV": {"HSE06": 0.18, "DD-r²SCAN": 0.25, "HISS": 0.3, "r²SCAN": 0.09}, "emitted_light_eV": {"HSE06": 0.31, "DD-r²SCAN": 0.35, "HISS": 0.42, "r²SCAN": 0.17}, "its_width_at_0_K_eV": {"HSE06": 0.11, "DD-r²SCAN": 0.11, "HISS": 0.12, "r²SCAN": 0.09}, "absorbed_light_that_frees_the_carrier_eV": {"HSE06": 0.56, "DD-r²SCAN": 0.6, "HISS": 0.71, "r²SCAN": 0.36}, "doubts_on_the_cross_section": "In HSE06 the capture releases over three times its relaxation energy, where one vibration gives far too little, and other routes usually take over. An attractive centre often captures much faster through its hydrogen-like states.", "direct_multiphonon_cross_section_at_300_K_cm²": {"HSE06": 1.1e-16, "DD-r²SCAN": 1.5e-17, "HISS": 4.3e-19, "r²SCAN": 1.8e-15}, "its_range_among_the_hybrids_in_decades": 2.4, "in_HSE06": {"coupling_eV_per_u½Å": 0.0099, "coupling_taken_at": "Pt_Si–Se_Si(0)", "Sommerfeld_factor_at_300_K": 7.4, "coefficient_at_300_K_cm³_per_s": 2.2e-09, "cross_section_cm²": {"150 K": 1.2e-17, "450 K": 3.6e-16}, "its_activation_energy_near_300_K_eV": 0.08}}, "hole_capture": {"reaction": "Pt_Si–Se_Si(0) + h⁺ → Pt_Si–Se_Si(+1)", "centre": "neutral", "energy_released_eV": {"HSE06": 0.71, "DD-r²SCAN": 0.67, "HISS": 0.86, "r²SCAN": 0.5}, "barrier_rests_on_an_extended_curve_in": "HSE06, DD-r²SCAN, HISS and r²SCAN", "barrier_on_the_curves_eV": {"HSE06": 0.62, "DD-r²SCAN": 0.58, "HISS": 0.83}, "Marcus's_barrier_eV": {"HSE06": 0.67, "DD-r²SCAN": 0.61, "HISS": 0.9, "r²SCAN": 0.45}, "emitted_light_eV": {"HSE06": 0.58, "DD-r²SCAN": 0.55, "HISS": 0.71, "r²SCAN": 0.41}, "its_width_at_0_K_eV": {"HSE06": 0.12, "DD-r²SCAN": 0.12, "HISS": 0.14, "r²SCAN": 0.07}, "absorbed_light_that_frees_the_carrier_eV": {"HSE06": 0.83, "DD-r²SCAN": 0.79, "HISS": 1.0, "r²SCAN": 0.6}, "doubts_on_the_cross_section": "In HSE06 the capture releases over three times its relaxation energy, where one vibration gives far too little, and other routes usually take over.", "direct_multiphonon_cross_section_at_300_K_cm²": {"HSE06": 7.1e-22, "DD-r²SCAN": 2.2e-21, "HISS": 5.1e-24}, "its_range_among_the_hybrids_in_decades": 2.6, "in_HSE06": {"coupling_eV_per_u½Å": 0.013, "coupling_taken_at": "Pt_Si–Se_Si(+1)", "Sommerfeld_factor_at_300_K": 1.0, "coefficient_at_300_K_cm³_per_s": 1.1e-14, "cross_section_cm²": {"150 K": 1.1e-24, "450 K": 3.9e-20}, "its_activation_energy_near_300_K_eV": 0.26}}, "agreement_between_methods": {"the_level_lies": {"in the gap's upper half": "HSE06, DD-r²SCAN, HISS and r²SCAN"}, "the_lower_barrier_on_the_curves_is": {"the electron's": "HSE06, DD-r²SCAN, HISS and r²SCAN"}, "the_electron's_capture_is": {"inverted": "HSE06, DD-r²SCAN, HISS and r²SCAN"}, "the_hole's_capture_is": {"inverted": "HSE06, DD-r²SCAN, HISS and r²SCAN"}, "range_of_λ_among_the_hybrids_as_percent_of_its_mean": 15}, "atoms_in_HSE06": {"orbital_that_takes_the_carrier": "By Löwdin's projections at x = 0.5 and one k-point, which can make like atoms differ, it has 26% on Si1 (mostly p), 17% on Pt1 (mostly d) and 9% on Si2 (mostly p), and 12% on the half of the atoms that is furthest from the defect.", "bonds_and_near_distances_that_change_most_Å_from_+1_to_0": ["Si7–Si3 2.395 → 2.359", "Si2–Si8 2.394 → 2.359", "Si1–Si10 2.388 → 2.359", "Si1–Si9 2.388 → 2.359", "Se1–Pt1 2.523 → 2.500", "Si9–Si11 2.386 → 2.363"], "columns": "atom | place at x = 0, in Å from the defect's middle | move to x = 1, in Å | moments at x = 0 and 1, in μB", "nearest_atoms": ["Se1 | 0.72 0.74 -0.72 | -0.02 -0.01 0.02 | 0.02 0.05", "Pt1 | -0.72 -0.74 0.72 | -0.02 0.03 0.02 | 0.25 0.51", "Si1 | -2.13 0.42 2.13 | 0.00 0.08 0.00 | 0.03 0.17", "Si2 | -2.22 -2.07 -0.47 | 0.09 -0.04 0.00 | 0.12 0.17", "Si3 | 0.47 -2.07 2.22 | 0.00 -0.04 -0.09 | 0.12 0.17", "Si4 | 2.05 2.08 0.82 | -0.02 -0.01 0.00 | 0.01 0.02", "Si5 | -0.82 2.08 -2.05 | 0.00 -0.01 0.02 | 0.01 0.02", "Si6 | 2.06 -0.79 -2.06 | -0.02 0.00 0.02 | 0.00 0.02", "Si7 | 1.86 -3.42 0.82 | 0.02 -0.04 0.01 | 0.01 0.05", "Si8 | -0.82 -3.42 -1.86 | -0.01 -0.04 -0.02 | 0.01 0.05", "Si9 | -3.47 1.88 0.79 | -0.02 0.04 0.03 | 0.02 0.05", "Si10 | -0.79 1.88 3.47 | -0.03 0.04 0.02 | 0.02 0.05", "Si11 | -4.84 3.29 2.14 | -0.02 0.03 0.00 | 0.01 0.03"]}, "curves_in_HSE06": {"columns": "x | Q in u½Å | the cell's energy in eV above its own minimum, of Pt_Si–Se_Si(+1) | of Pt_Si–Se_Si(0). Brackets mark a point that the curve leaves out, as one charge's electrons are changing their state there or before it, and a dash one that wasn't obtained.", "points": ["-4.55 | -7.19 | 2.580 | –", "-3.30 | -5.21 | 1.390 | –", "-2.14 | -3.39 | 0.596 | –", "-1.04 | -1.64 | 0.140 | (0.459)", "0.00 | 0.00 | 0.000 | 0.122", "0.25 | 0.40 | 0.008 | 0.069", "0.50 | 0.79 | 0.033 | 0.031", "0.75 | 1.19 | 0.074 | 0.008", "1.00 | 1.58 | 0.131 | 0.000", "2.06 | 3.26 | (0.227) | 0.142", "3.19 | 5.03 | – | 0.599", "4.34 | 6.87 | – | 1.390", "5.62 | 8.88 | – | 2.457"]}, "host_crystal": {"primitive_cell_Å": ["0.0000 2.7221 -2.7221", "-2.7221 -2.7221 0.0000", "0.0000 2.7221 2.7221"], "supercell_matrix": [[-3, -6, -3], [-3, 0, 3], [-3, 0, -3]], "nearest_image_Å": 16.3, "means_over_directions_in_HSE06": {"optical_permittivity": 11.22, "static_permittivity": 11.2}, "masses_of_one_band_and_valley_in_HSE06": {"electron": {"density_of_states": 0.32, "harmonic_mean": 0.26}, "hole": {"density_of_states": 0.57, "harmonic_mean": 0.22}}}, "notes_on_the_results": {"notes_with_values_in_HSE06_unless_they_name_another_method": ["Pt_Si–Se_Si(0) has parallel spins that are shared among several atoms, which a hybrid's single determinant may favour too much.", "In the search for starts Pt_Si–Se_Si(0) had another spin within 0.1 eV, so its spin is undecided."]}, "run_times": ["HSE06 relaxation and search for lower electronic states in our DFT code, 3 runs (216 atoms): 39 to 82 s each on one H100.", "HSE06 in our DFT code: both charges' relaxations, the points of both curves, and the searches for lower electronic states (216 atoms): 418 s on one H100.", "HSE06 relaxation of the perfect supercell, and band edges in the primitive cell, in our DFT code (216 atoms): 14 s on one H100.", "HSE06 electron–phonon couplings with the band edges in our DFT code (216 atoms): 330 s on one H100.", "DD-r²SCAN in our DFT code: both charges' relaxations, the points of both curves, and the searches for lower electronic states (216 atoms): 1,278 s on one H100.", "DD-r²SCAN relaxation of the perfect supercell, and band edges in the primitive cell, in our DFT code (216 atoms): 26 s on one H200.", "HISS in our DFT code: both charges' relaxations, the points of both curves, and the searches for lower electronic states (216 atoms): 509 s on one H100.", "HISS relaxation of the perfect supercell, and band edges in the primitive cell, in our DFT code (216 atoms): 37 s on one H200.", "r²SCAN in our DFT code: both charges' relaxations, the points of both curves, and the searches for lower electronic states (216 atoms): 5,830 s on 32 vCPUs (AMD EPYC 9755).", "r²SCAN relaxation of the perfect supercell, and band edges in the primitive cell, in our DFT code (216 atoms): 57 s on 32 vCPUs (AMD EPYC)."]}